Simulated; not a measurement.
{"formula": "Ca2NiPdN", "space_group": "P4/mmm", "property": "plasma frequency and Fermi velocity", "method": {"name": "r²SCAN", "program": "The DFT code and BoltzTraP2 26.3.1", "known_error": "In our tests on 28 metals, its plasma frequencies missed the measured ones by 13% in the median and were mostly too high, most of all in the magnets Fe and FeSn, at 1.7 and 2.6 times the measured."}, "notes": ["BoltzTraP2 interpolated the bands from 1421 irreducible k-points. The sums over the Fermi surface are at 300 K, without spin–orbit coupling. The plasma frequency is Drude's, unscreened. All electrons are taken to have one mean free path λ, which isn't calculated. Correlations that make electrons heavier are left out."], "caution": "Some of these results are doubtful; see the notes after them.", "structure": {"cell": {"a": 4.983, "c": 3.519}, "sites": [["Ca", "2e", 0, 0.5, 0.5], ["Ni", "1a", 0, 0, 0], ["Pd", "1c", 0.5, 0.5, 0], ["N", "1b", 0, 0, 0.5]], "relaxed_in": "r²SCAN", "starting_structure": "a calculated one from the Alexandria database"}, "values": {"plasma_frequency_eV": 3.35, "rms_fermi_velocity_1e5_m_per_s": 4.68, "resistivity_times_mean_free_path_1e-16_ohm_m2": 20.9, "lowest_plasma_frequency_eV": 1.29, "highest_plasma_frequency_eV": 5.51, "resistivity_times_mean_free_path_along_best_axis_1e-16_ohm_m2": 7.79, "resistivity_times_mean_free_path_along_worst_axis_1e-16_ohm_m2": 133}, "ground_state": {"method": "r²SCAN", "program": "dft", "energy_above_hull_meV_per_atom": 42, "magnetic_order": "none", "kind_of_order_is_decided_in_this_method": false}, "notes_on_the_results": {"notes": ["The plasma frequency is 1.29 eV in the ab plane and 5.51 along c, with a root mean square of 3.35. On their own k-mesh, these sums have 0.34 states per eV and atom at the Fermi level.", "The resistivity times λ is 133 × 10⁻¹⁶ Ω m² in the ab plane and 7.79 along c, with a harmonic mean of 20.9.", "Its free electrons move almost only along one direction. Such a metal often opens a gap by a Peierls distortion, which needs a larger cell or less symmetry than the relaxation allows.", "The remaining notes are on the crystal's structure and ground state.", "The magnetic order is undecided, since the lowest states are too close to rank with confidence."]}, "run_times": {"this_property": ["r²SCAN single point with band energies, 5 runs (5 atoms, 504 k-points): from 8 s (bands at 96 k-points) to 19 s (bands at 320 k-points) on 4 vCPUs (AMD EPYC), summing to 64 s.", "r²SCAN single point with band energies, 2 runs (5 atoms, 504 k-points): 7 s (bands at 532 k-points) and 12 s (bands at 1,421 k-points) on 16 vCPUs (AMD EPYC).", "BoltzTraP2, band interpolation and Boltzmann transport, 4 runs (5 atoms, 5 bands): from 4 s (96 irreducible k-points) to 16 s (1,421 irreducible k-points) on 4 vCPUs (AMD EPYC), summing to 30 s.", "Together these used 11 vCPU-minutes."]}}